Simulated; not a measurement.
{"formula": "Y5Pb3", "space_group": "P6_3/mcm", "property": "relaxed structure and ground state", "method": {"name": "B3LYP", "program": "dft", "in_general": "The crystal is relaxed with density functional theory in a plane-wave PAW code, using B3LYP, a hybrid functional that was fitted to molecules, with a fifth of exact exchange, with spin. DFT starts from a learned potential's guess (PET-MAD or PET-OMat) where that lies near the starting structure, and from the starting structure too where the guess goes far. A few collinear magnetic orders are tried wherever a moment survives, and the relaxation keeps the starting symmetry unless such an order lowers it. All this is at 0 K, for perfectly ordered crystals, without zero-point energy, spin–orbit coupling, a Hubbard U or long-range dispersion forces. Here r²SCAN relaxes each crystal first and searches its magnetic orders. B3LYP then relaxes it again on a coarser k-mesh, and its energy is corrected to the usual mesh by the change that r²SCAN shows between the two. In HSE06, where we tested it, that leaves an error of about 2 meV per atom in an insulator, and up to 20 in a metal. Where both functionals give a crystal no moments and a gap of over 0.15 eV, and r²SCAN shows that the coarser mesh displaces its structure, that is corrected in the same way."}, "notes": ["B3LYP began from r²SCAN's result, and ran on a coarser k-mesh. Its energy is corrected to the usual mesh by the change that r²SCAN shows between the two, which in a metal leaves it uncertain by 5 to 20 meV per atom."], "structure": {"cell": {"a": 9.096, "c": 6.749}, "sites": [["Y", "4d", "1/3", "2/3", 0], ["Y", "6g", 0.238, 0, 0.25], ["Pb", "6g", 0.6081, 0, 0.25]], "relaxed_in": "B3LYP", "starting_structure": "a calculated one from the Materials Project", "before_relaxation": {"space_group": "P6_3/mcm", "cell": {"a": 9.034, "c": 6.658}, "sites": [["Y", "4d", "1/3", "2/3", 0], ["Y", "6g", 0.2389, 0, 0.25], ["Pb", "6g", 0.6065, 0, 0.25]]}}, "values": {"volume_Å3_per_atom": 30.22, "density_g_per_cm3": 7.32, "formation_energy_eV_per_atom": -0.735, "band_gap_eV": 0.0, "magnetic_order": "none"}, "notes_on_the_results": {"notes": ["Relaxed Y₅Pb₃: space group P6_3/mcm, 16 atoms in the primitive cell, 30.22 Å³ per atom, 7.32 g/cm³", "Neighbours: Y1 has 6 Pb at 3.27 Å and 8 Y (2 at 3.37 and 6 at 3.93 Å). Y2 has 5 Pb (2 at 3.11, 1 at 3.37 and 2 at 3.65 Å) and 10 Y (2 at 3.75, 4 at 3.93 and 4 at 4.01 Å). Pb has 9 Y at 3.11 to 3.65 Å. The shortest Pb–Pb distance is 3.91 Å.", "Formation energy: −0.735 eV per atom, from hcp Y (space group P6_3/mmc, antiferromagnetic in the lowest state that our search found in B3LYP, unlike the real metal) and fcc Pb (space group Fm-3m).", "Magnetism: no moments. r²SCAN gives moments, which didn't survive in B3LYP. Weak ones can be lost as a run starts, so that isn't certain.", "r²SCAN had relaxed the crystal to 29.42 Å³ per atom.", "Band gap (B3LYP): none, so it is a metal."]}, "run_times": {"this_calculation": ["r²SCAN single point, 9 runs (16 atoms): from 7 s (36 k-points) to 3.4 min (96 k-points, spin-polarised, light settings) on 4 vCPUs, summing to 9.9 min.", "r²SCAN single point, 5 runs: from 10 s (16 atoms, 288 k-points) to 1.7 min (32 atoms, 48 k-points, spin-polarised, light settings) on 16 vCPUs, summing to 3.5 min.", "r²SCAN relaxation (16 atoms, 96 k-points, 4 steps): 12 s on 16 vCPUs (Intel Xeon).", "B3LYP single point, 3 runs (16 atoms, 36 k-points): from 2.9 min to 6.9 min (spin-polarised) on 16 vCPUs (AMD EPYC), summing to 15 min.", "B3LYP relaxation (16 atoms, 36 k-points, 4 steps): 5.8 min on 16 vCPUs (AMD EPYC).", "Together these used 7.1 vCPU-hours."]}}